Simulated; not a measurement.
{"formula": "BaAg2SiSe2S2", "space_group": "C2", "property": "refractive index and optical absorption", "method": {"name": "r²SCAN+rVV10 by independent particles, moved to HSE06's gap, without excitons, local fields, phonons or spin–orbit coupling", "program": "dft", "known_error": "In our tests on 54 crystals with direct gaps over 1.2 eV, it missed the refractive index measured below the gap by 3% on average, while Abbe numbers were about a quarter too high, and absorption near the edge was often only half the measured."}, "notes": ["The onsets share the error of HSE06's gap. In our tests on 80 compounds of Cu or Ag, HSE06 missed the measured gap by 0.35 eV on average, and was usually too narrow.", "Coordinates of k are in the reciprocal axes of the conventional cell.", "The remaining notes are on the crystal's structure and ground state.", "r²SCAN+rVV10 puts Cu's and Ag's filled d levels too high, so such a compound's gap is typically 0.6 to 1.1 eV too narrow, and can close."], "caution": "Some of these results are doubtful; see the notes after them.", "values": {"refractive_index_at_long_wavelengths": 2.47, "electronic_permittivity": 6.1, "refractive_index_at_589_nm": 2.64, "refractive_index_at_589_nm_by_polarisation": {"along b": 2.53, "nearly perpendicular to the bc plane": 2.67, "at 5° from c": 2.7}, "birefringence_at_long_wavelengths": 0.137, "birefringence_at_589_nm": 0.169, "abbe_number": null, "onset_of_direct_absorption_at_1_per_μm_eV": 2.89, "onset_above_band_gap_eV": 1.3, "onset_of_direct_absorption_at_10_per_μm_eV": 3.39, "direct_absorption_at_589_nm_per_μm": 0.13, "efficiency_of_an_ideal_solar_cell_0.5_μm_thick_by_direct_absorption_percent": 6.1}, "structure": {"cell": {"a": 9.661, "b": 8.041, "c": 6.851, "beta": 133.25}, "sites": [["Ag", "2a", 0, 0, 0], ["Ag", "2a", 0, 0.3857, 0], ["Ba", "2b", 0, 0.6792, 0.5], ["Si", "2b", 0, 0.1685, 0.5], ["Se", "4c", 0.1927, 0.3303, 0.8757], ["S", "4c", 0.18, 0.0226, 0.4933]], "relaxed_in": "r²SCAN+rVV10", "starting_structure": "a calculated one from the Open Quantum Materials Database"}, "ground_state": {"method": "r²SCAN+rVV10", "program": "dft", "energy_above_hull_meV_per_atom": 12, "magnetic_order": "none"}, "notes_on_the_results": {"notes": ["Every transition is moved up by 0.56 eV, which makes the least direct gap 1.84 eV, as in HSE06. The band gap in HSE06 is 1.60 eV, and without phonons nothing is absorbed between the two.", "The transition across r²SCAN+rVV10's least direct gap, at the zone-boundary point k = (0, 1, 0), is weak: its Kane energy 2|p|²/m is 0.08 eV, as a mean over polarisations. The first transition at that point whose mean Kane energy is 1 eV or more lies 1.48 eV higher.", "Direct absorption that is under 1 per μm, but can still matter in a thick piece, begins at the least direct gap of 1.84 eV.", "Some polarisation reaches 1 per μm at 2.75 eV, and at 3.14 eV all of them do, a spread of 0.39 eV. The first polarisation lies at 4° from c and the last nearly perpendicular to the bc plane, 89° apart.", "Up to 9 eV, the mean ε₂, smoothed, has peaks of 8.6 at 5.0 eV and 8.3 at 6.2 eV.", "Light of 589 nm lies above the direct gap, so the index there is the real part of a complex one, which we haven't tested and which can change fast with the wavelength. The mean index rises by 0.1439 from 656 to 486 nm, for an Abbe number of 11.4, which doesn't count, since the crystal absorbs at or near those wavelengths.", "Sunlight (AM1.5G) offers 25.6 mA/cm² above the band gap of 1.60 eV, of which a film 500 nm thick on a mirror, with no reflection at its front, absorbs 5.3 by direct transitions. With only the radiative loss of a perfect absorber with that gap, a film's efficiency would be 6.1%."]}, "run_times": {"this_property": ["HSE06 single point with band energies (8 atoms, 100 k-points, bands at 1 k-point): 41 s on 16 vCPUs (AMD EPYC).", "r²SCAN+rVV10 single point with independent-particle optics, 2 runs (8 atoms, 100 k-points): 27 s (1 k-point for the optics, 18 empty bands) and 3.1 min (42 empty bands) on 4 vCPUs (AMD EPYC).", "Together these used 25 vCPU-minutes."]}}